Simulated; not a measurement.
{"formula": "Mn17S18", "space_group": "R-3m", "property": "electric field gradients and quadrupole couplings", "method": {"name": "r²SCAN", "program": "dft", "known_error": "In our tests on 74 crystals, none a known magnet or with a U, 83 quadrupole couplings lay typically 10% from the measured ones, but small ones can be far off, and in four salts with nearly degenerate d orbitals Fe's Mössbauer splittings were mostly 1.6 to 3 times too large."}, "notes": ["The gradients are for atoms at rest. Vzz is the tensor's principal value of largest size. A coupling is the size of eQVzz/h, for the isotope's tabulated quadrupole moment Q (Stone, IAEA, INDC(NDS)-0833, 2021). A site's number counts its element's sites in the structure's order.", "The gradients are those of the magnetic state, whose order, uneven filling of the orbitals or slight distortion can give a site a gradient or an asymmetry that the structure's symmetry forbids. Where it makes a site's atoms differ, the largest is given. An NQR line leaves out the hyperfine field of that order, which would split it.", "The remaining notes are on the crystal's structure and ground state.", "Without a U, r²SCAN can turn an insulating sulfide or selenide with moments into a metal, as r²SCAN did GaV₄S₈ in our tests, though most such metals had no gap in HSE06 either.", "r²SCAN can give a metal moments that are too large, or that the real one lacks, and can choose the wrong order.", "r²SCAN's large moments on Mn made several metals' volumes over 5% too large in our tests."], "caution": "Some of these results are doubtful; see the notes after them.", "values": {"sites": {"Mn1": {"Vzz_1e21_V_per_m2": -0.87, "asymmetry": 0.0, "Vzz_axis": "along c", "isotope": "55Mn", "quadrupole_coupling_size_MHz": 6.93, "highest_NQR_line_MHz": 2.08}, "Mn2": {"Vzz_1e21_V_per_m2": -0.45, "asymmetry": 0.0, "Vzz_axis": "along c", "isotope": "55Mn", "quadrupole_coupling_size_MHz": 3.57, "highest_NQR_line_MHz": 1.07}, "Mn3": {"Vzz_1e21_V_per_m2": 0.45, "asymmetry": 0.0, "Vzz_axis": "along c", "isotope": "55Mn", "quadrupole_coupling_size_MHz": 3.57, "highest_NQR_line_MHz": 1.07}, "Mn4": {"Vzz_1e21_V_per_m2": -0.88, "asymmetry": 0.29, "Vzz_axis": "at 30° to its shortest bond (to S)", "isotope": "55Mn", "quadrupole_coupling_size_MHz": 7.03, "highest_NQR_line_MHz": 2.07}, "Mn5": {"Vzz_1e21_V_per_m2": -0.77, "asymmetry": 0.15, "Vzz_axis": "at 46° to its shortest bond (to S)", "isotope": "55Mn", "quadrupole_coupling_size_MHz": 6.14, "highest_NQR_line_MHz": 1.83}, "S1": {"Vzz_1e21_V_per_m2": -0.43, "asymmetry": 0.64, "isotope": "33S", "quadrupole_coupling_size_MHz": 0.721, "highest_NQR_line_MHz": 0.385}, "S2": {"Vzz_1e21_V_per_m2": -1.36, "asymmetry": 0.74, "isotope": "33S", "quadrupole_coupling_size_MHz": 2.28, "highest_NQR_line_MHz": 1.24}, "S3": {"Vzz_1e21_V_per_m2": -0.27, "asymmetry": 0.6, "isotope": "33S", "quadrupole_coupling_size_MHz": 0.447, "highest_NQR_line_MHz": 0.237}}}, "structure": {"cell": {"a": 10.772, "c": 17.942}, "sites": [["Mn", "3a", 0, 0, 0], ["Mn", "6c", 0, 0, 0.1708], ["Mn", "6c", 0, 0, 0.3441], ["Mn", "18f", 0.3283, 0, 0], ["Mn", "18g", 0.3269, 0, 0.5], ["S", "18h", 0.1115, 0.8885, 0.252], ["S", "18h", 0.1142, 0.8858, 0.5863], ["S", "18h", 0.1101, 0.8899, 0.9148]], "relaxed_in": "r²SCAN", "starting_structure": "a guess, made by putting other elements into another crystal's structure, and relaxing or resizing it with learned potentials"}, "ground_state": {"method": "r²SCAN", "program": "dft", "energy_above_hull_meV_per_atom": 41, "magnetic_order": "ferrimagnetic"}, "notes_on_the_results": {"notes": ["At Mn4, a coarser mesh of k-points changes the gradient by 9%.", "By Löwdin's projections, Mn1's d orbitals hold 5.41 electrons, and dxy + dx²−y² − (dxz + dyz)/2 − dz² is −0.01, with z along the axis of Vzz; Mn4's d orbitals hold 5.40 electrons, and dxy + dx²−y² − (dxz + dyz)/2 − dz² is +0.01, with z along the axis of Vzz; Mn5's d orbitals hold 5.42 electrons, and dxy + dx²−y² − (dxz + dyz)/2 − dz² is −0.01, with z along the axis of Vzz. These counts move charge from anions to cations, so they compare only between sites with like neighbours, and to about 0.03 electron. A positive imbalance makes Vzz more positive, but uneven p orbitals, which aren't counted, often outweigh it.", "At S1, S2 and S3, a coarser mesh of k-points may change the gradient by up to a quarter, or by 0.04 × 10²¹ V/m² where it is small.", "The remaining notes are on the crystal's structure and ground state.", "The ground state's Fermi level lies about 0.4 eV below a gap of about 0.9 eV, with 2 holes between them for every 35 atoms."]}, "run_times": {"this_property": ["r²SCAN single point with electric field gradients, 2 runs (35 atoms, spin-polarised): 72 s (108 k-points) and 77 s (175 k-points) on 16 vCPUs.", "r²SCAN single point (35 atoms, 400 k-points, spin-polarised): 3.2 min on 16 vCPUs (AMD EPYC).", "Together these used 91 vCPU-minutes."]}}